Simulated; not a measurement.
{"material": "amorphous TiO₂ on InAlAs₂", "family": "amorphous insulators on silicon, germanium and other cubic channels", "design": {"channel": "InAlAs2", "host": "Ti", "guest": null, "share": 0.1, "nitrogen": 0}, "what": "one periodic stack of amorphous TiO₂ and InAlAs₂(001), with two interfaces", "formula": "Al24In24Ti48As40O108", "method": "A stack is periodic, with two abrupt interfaces on InAlAs₂(001), and has no native oxide, interlayer, hydrogen or fixed charge. Both of the channel's faces end in Al and In. The insulator has just enough extra anions to take the electrons of the faces' cut bonds. The channel is an unstrained, ordered cell of eight atoms, and not a random alloy. The insulator was melted and quenched between the faces by the learned potential PET-MAD, with every mass set to 25 u, under restraints that keep the channel whole, its back bonds free of anions, the anions apart and the film unpolarised. Then r²SCAN relaxed it for up to about eight steps at one k-point, with the channel's inner planes held, and lined up the two sides by the potentials at their atoms. The insulator's edges are medians over 6 cells of the glass alone, which PET-MAD quenched and r²SCAN relaxed. They are from PBE0 with 1/ε∞ of exact exchange, in one snapshot of PET-MAD's zero-point and 300 K vibrations. The channel's edges are HSE06's at r²SCAN's lattice, with the valence edge raised as spin–orbit coupling raises r²SCAN's. The code is our DFT code, but for the channel's lattice and spin–orbit shift and the glass's ε∞, which are VASP's.", "check_against_measurements": {"summary": "This method failed its check, against internal photoemission from one group on 12 channels and photoemission from seven groups on silicon. Between channels, a change in the insulator's conduction edge over the channel's valence edge was 0.68 eV off (root mean square), where 0.5 was allowed and predicting no change gives 0.70. A change of insulator was 0.69 eV off for electrons, against 0.64, and 0.87 for holes, against 0.92. Without silica, both were about twice as far off as predicting no change. Against internal photoemission, the conduction edges of insulators other than silica lay 0.5 eV too low on silicon, on average, and 0.5 eV too high on germanium. Barriers for holes were 0.7 eV too high on average, and Al₂O₃'s and HfO₂'s on silicon 0.9 to 2.3 eV too high. Nine of the alloy channels weren't compared, SiGe among them. The channel's gap, which the barrier for electrons subtracts, is unchecked, as are the density, the permittivity and the bonds.", "properties": {}}, "caveats": ["The potential feels no long-range field, and it sets where the ions near the interface end up, and so the interface's dipole. Melting eight pairs again in r²SCAN moved their mean barriers by up to 0.7 eV, and the standard errors leave that out.", "A stack has a gap if r²SCAN gives it over 0.3 eV at its one k-point. The others are averaged in, and the mean is unsound if they are the majority.", "By our own rule, a cell is partly crystallised if its cations' strongest Bragg peak is over half a perfect crystal's. Glassy ones have 0.15 to 0.4 of it, and some lie between.", "The hybrid's gaps of these glasses can miss those of real films by about 2 eV either way. Silica's is 9.9 eV against a measured 8.9 (Afanas'ev and Stesmans, 2000)."], "this_stack": {"electron_barrier_ev": 0.331, "hole_barrier_ev": 2.967, "r2scan_gap_at_one_k_point_ev": 1.101}, "mean_of_all_stacks": {"electron_barrier_ev": 0.323, "hole_barrier_ev": 2.976, "percent_with_a_gap": 100.0}, "partly_crystallised": false, "strongest_bragg_peak_of_the_cations": 0.237, "mean_atom_of_the_channel_faces": {"bonds_to_insulator_anions": 2.188, "bonds_to_insulator_cations": 0.25, "bonds_along_the_face": 0.0, "share_with_under_four_bonds": 0.062}, "largest_force_left_ev_angstrom": 0.133, "quench_ps": 13.8, "structure_from_learned_potential": {"lattice_angstrom": [[11.771, 0.0, 0.0], [0.0, 11.771, 0.0], [0.0, 0.0, 33.171]], "sites_fractional": [["Al", 0.9854, 0.9755, 0.4428], ["In", 0.2862, 0.2734, 0.4405], ["Al", 0.0335, 0.5497, 0.4483], ["In", 0.2551, 0.7416, 0.4394], ["Al", 0.4494, 0.9513, 0.4533], ["In", 0.7551, 0.2753, 0.4291], ["Al", 0.4635, 0.5306, 0.4447], ["In", 0.7104, 0.704, 0.4386], ["As", 0.1116, 0.3798, 0.4065], ["As", 0.4065, 0.1282, 0.3994], ["As", 0.1141, 0.8719, 0.3966], ["As", 0.3767, 0.6266, 0.3885], ["As", 0.5969, 0.3925, 0.398], ["As", 0.8827, 0.1191, 0.3991], ["As", 0.6036, 0.8736, 0.4031], ["As", 0.8884, 0.6239, 0.3983], ["Al", 0.0023, 0.2508, 0.3568], ["In", 0.2553, 0.0076, 0.3574], ["Al", 0.9992, 0.7502, 0.3539], ["In", 0.2384, 0.4894, 0.3534], ["Al", 0.5034, 0.2541, 0.3535], ["In", 0.7421, 0.9935, 0.356], ["Al", 0.5023, 0.7544, 0.3532], ["In", 0.7506, 0.499, 0.3541], ["As", 0.1142, 0.125, 0.3105], ["As", 0.3858, 0.375, 0.3105], ["As", 0.1142, 0.625, 0.3105], ["As", 0.3858, 0.875, 0.3105], ["As", 0.6142, 0.125, 0.3105], ["As", 0.8858, 0.375, 0.3105], ["As", 0.6142, 0.625, 0.3105], ["As", 0.8858, 0.875, 0.3105], ["Al", 0.0, 0.0, 0.2661], ["In", 0.25, 0.25, 0.2661], ["Al", 0.0, 0.5, 0.2661], ["In", 0.25, 0.75, 0.2661], ["Al", 0.5, 0.0, 0.2661], ["In", 0.75, 0.25, 0.2661], ["Al", 0.5, 0.5, 0.2661], ["In", 0.75, 0.75, 0.2661], ["As", 0.1142, 0.375, 0.2218], ["As", 0.3858, 0.125, 0.2218], ["As", 0.1142, 0.875, 0.2218], ["As", 0.3858, 0.625, 0.2218], ["As", 0.6142, 0.375, 0.2218], ["As", 0.8858, 0.125, 0.2218], ["As", 0.6142, 0.875, 0.2218], ["As", 0.8858, 0.625, 0.2218], ["Al", 0.0, 0.25, 0.1774], ["In", 0.25, 0.0, 0.1774], ["Al", 0.0, 0.75, 0.1774], ["In", 0.25, 0.5, 0.1774], ["Al", 0.5, 0.25, 0.1774], ["In", 0.75, 0.0, 0.1774], ["Al", 0.5, 0.75, 0.1774], ["In", 0.75, 0.5, 0.1774], ["As", 0.1142, 0.125, 0.1331], ["As", 0.3858, 0.375, 0.1331], ["As", 0.1142, 0.625, 0.1331], ["As", 0.3858, 0.875, 0.1331], ["As", 0.6142, 0.125, 0.1331], ["As", 0.8858, 0.375, 0.1331], ["As", 0.6142, 0.625, 0.1331], ["As", 0.8858, 0.875, 0.1331], ["Al", 0.9977, 0.9973, 0.087], ["In", 0.2501, 0.2511, 0.0891], ["Al", 0.9925, 0.5013, 0.0895], ["In", 0.2502, 0.753, 0.0877], ["Al", 0.5011, 0.9968, 0.0879], ["In", 0.7533, 0.2497, 0.0866], ["Al", 0.5039, 0.4939, 0.0885], ["In", 0.7453, 0.7548, 0.0865], ["As", 0.0969, 0.3641, 0.0485], ["As", 0.3842, 0.1233, 0.0466], ["As", 0.1098, 0.8712, 0.0419], ["As", 0.3938, 0.6248, 0.0472], ["As", 0.6125, 0.3659, 0.0408], ["As", 0.881, 0.1169, 0.0409], ["As", 0.5993, 0.8667, 0.0399], ["As", 0.8775, 0.6203, 0.0436], ["Al", 0.0192, 0.2223, 0.9966], ["In", 0.2311, 0.0204, 0.0015], ["Al", 0.0096, 0.7243, 0.9985], ["In", 0.228, 0.509, 0.0171], ["Al", 0.5094, 0.2151, 0.9963], ["In", 0.7299, 0.0032, 0.9971], ["Al", 0.4819, 0.7329, 0.9863], ["In", 0.7195, 0.5206, 0.9974], ["O", 0.4501, 0.5643, 0.5469], ["O", 0.9643, 0.1505, 0.6658], ["Ti", 0.4757, 0.9941, 0.547], ["O", 0.3414, 0.3257, 0.7851], ["O", 0.3544, 0.9824, 0.9577], ["Ti", 0.8659, 0.8513, 0.9186], ["Ti", 0.5267, 0.4817, 0.7299], ["Ti", 0.852, 0.3938, 0.8287], ["O", 0.4599, 0.3167, 0.9635], ["O", 0.5305, 0.8239, 0.9437], ["O", 0.2837, 0.124, 0.8408], ["Ti", 0.1178, 0.8445, 0.6727], ["Ti", 0.4662, 0.3081, 0.601], ["Ti", 0.9131, 0.7476, 0.5992], ["Ti", 0.2051, 0.0314, 0.4915], ["O", 0.9842, 0.5204, 0.497], ["O", 0.8622, 0.3357, 0.8781], ["Ti", 0.4138, 0.0389, 0.8393], ["O", 0.3995, 0.0496, 0.6443], ["O", 0.5883, 0.9324, 0.5799], ["Ti", 0.6645, 0.8031, 0.583], ["O", 0.4225, 0.8052, 0.466], ["Ti", 0.516, 0.8153, 0.8202], ["O", 0.7811, 0.9611, 0.9402], ["O", 0.2981, 0.6166, 0.8155], ["O", 0.684, 0.1466, 0.7763], ["Ti", 0.7874, 0.604, 0.7522], ["Ti", 0.6026, 0.6747, 0.6717], ["O", 0.8048, 0.3778, 0.4748], ["O", 0.6712, 0.7699, 0.8198], ["Ti", 0.3508, 0.4657, 0.5161], ["O", 0.474, 0.5379, 0.91], ["O", 0.2598, 0.8954, 0.7549], ["O", 0.5981, 0.8253, 0.6717], ["O", 0.4709, 0.4887, 0.8273], ["O", 0.8033, 0.8215, 0.5539], ["Ti", 0.7389, 0.9057, 0.672], ["Ti", 0.6804, 0.3529, 0.6565], ["Ti", 0.4907, 0.9789, 0.9402], ["O", 0.9923, 0.7216, 0.5464], ["O", 0.9921, 0.9136, 0.894], ["Ti", 0.3119, 0.1881, 0.5504], ["O", 0.3838, 0.3368, 0.5502], ["Ti", 0.3878, 0.5909, 0.8604], ["O", 0.2262, 0.9196, 0.6059], ["O", 0.3677, 0.3274, 0.8859], ["Ti", 0.2491, 0.0522, 0.6318], ["O", 0.2554, 0.565, 0.8896], ["Ti", 0.9482, 0.4598, 0.6011], ["O", 0.9512, 0.9535, 0.7794], ["O", 0.1495, 0.0079, 0.673], ["O", 0.126, 0.6515, 0.4684], ["Ti", 0.2515, 0.847, 0.5559], ["O", 0.7265, 0.9203, 0.7349], ["Ti", 0.4691, 0.7052, 0.5064], ["O", 0.9971, 0.4521, 0.8191], ["O", 0.0756, 0.5255, 0.5788], ["O", 0.1437, 0.8513, 0.8167], ["O", 0.3672, 0.8881, 0.8306], ["O", 0.249, 0.1963, 0.4991], ["O", 0.6745, 0.361, 0.8237], ["O", 0.5717, 0.0931, 0.9726], ["Ti", 0.5381, 0.0909, 0.6647], ["O", 0.6784, 0.0366, 0.6528], ["O", 0.2207, 0.6974, 0.5509], ["O", 0.8087, 0.6576, 0.491], ["O", 0.5518, 0.3389, 0.7478], ["O", 0.2135, 0.4038, 0.8349], ["O", 0.6112, 0.4718, 0.6813], ["O", 0.3488, 0.7099, 0.9609], ["Ti", 0.3918, 0.4144, 0.9303], ["Ti", 0.8899, 0.8676, 0.7423], ["O", 0.4078, 0.8354, 0.544], ["Ti", 0.5916, 0.5582, 0.5706], ["O", 0.041, 0.3689, 0.6385], ["O", 0.8937, 0.3992, 0.556], ["O", 0.2087, 0.2284, 0.6785], ["Ti", 0.5853, 0.6753, 0.9143], ["O", 0.4808, 0.0217, 0.887], ["Ti", 0.3215, 0.2758, 0.8368], ["O", 0.926, 0.7772, 0.9604], ["O", 0.7273, 0.657, 0.7043], ["O", 0.4004, 0.4019, 0.4663], ["O", 0.5742, 0.4164, 0.6006], ["O", 0.781, 0.8175, 0.6254], ["O", 0.0316, 0.4866, 0.9051], ["Ti", 0.275, 0.4661, 0.7838], ["O", 0.1438, 0.4481, 0.7579], ["O", 0.9016, 0.7525, 0.8645], ["O", 0.2435, 0.6747, 0.7465], ["O", 0.0251, 0.7939, 0.632], ["O", 0.5304, 0.069, 0.7181], ["O", 0.5699, 0.6208, 0.4665], ["O", 0.9463, 0.306, 0.9633], ["Ti", 0.3002, 0.6236, 0.7016], ["O", 0.7905, 0.554, 0.8142], ["O", 0.1236, 0.6374, 0.9837], ["O", 0.2201, 0.1674, 0.5939], ["O", 0.8208, 0.3824, 0.6331], ["Ti", 0.1103, 0.5136, 0.8597], ["O", 0.3635, 0.6047, 0.4818], ["O", 0.8628, 0.7295, 0.7654], ["O", 0.3011, 0.9827, 0.4545], ["O", 0.0729, 0.0676, 0.4686], ["Ti", 0.2006, 0.3685, 0.6525], ["O", 0.2328, 0.7482, 0.6722], ["O", 0.4804, 0.1903, 0.8223], ["O", 0.5922, 0.6341, 0.9694], ["O", 0.1278, 0.1415, 0.9809], ["O", 0.1591, 0.7608, 0.9081], ["Ti", 0.5902, 0.2576, 0.7925], ["O", 0.375, 0.4963, 0.7377], ["O", 0.4632, 0.1526, 0.571], ["Ti", 0.1115, 0.5968, 0.5326], ["Ti", 0.2263, 0.6502, 0.9393], ["Ti", 0.9126, 0.2885, 0.6733], ["Ti", 0.2884, 0.7811, 0.7884], ["O", 0.7189, 0.7524, 0.9032], ["Ti", 0.1111, 0.9396, 0.7693], ["Ti", 0.8867, 0.7758, 0.51], ["O", 0.6196, 0.6602, 0.6142], ["O", 0.6024, 0.7171, 0.5411], ["Ti", 0.8355, 0.4757, 0.5122], ["O", 0.6975, 0.5082, 0.5392], ["O", 0.9025, 0.8805, 0.4702], ["Ti", 0.0671, 0.8, 0.8658], ["O", 0.7612, 0.2741, 0.6922], ["O", 0.6232, 0.5549, 0.7663], ["O", 0.0112, 0.2934, 0.718], ["O", 0.3155, 0.0276, 0.5403], ["O", 0.4794, 0.7198, 0.8675], ["O", 0.5444, 0.9706, 0.8026], ["O", 0.2044, 0.4706, 0.5172], ["Ti", 0.9089, 0.4055, 0.9254], ["O", 0.5203, 0.0064, 0.4966], ["O", 0.1188, 0.0886, 0.7506], ["O", 0.2224, 0.5003, 0.6764], ["O", 0.657, 0.5787, 0.8709], ["O", 0.88, 0.3096, 0.7855], ["O", 0.5571, 0.24, 0.6457], ["O", 0.1582, 0.8971, 0.5166], ["O", 0.7973, 0.4932, 0.9434], ["O", 0.8808, 0.6037, 0.6086], ["O", 0.3421, 0.3556, 0.6269], ["Ti", 0.9936, 0.4039, 0.7622], ["Ti", 0.0914, 0.1505, 0.7027], ["Ti", 0.7682, 0.6917, 0.8511], ["O", 0.0572, 0.8433, 0.7259], ["Ti", 0.6213, 0.5074, 0.8229], ["O", 0.8969, 0.5027, 0.7372], ["O", 0.8857, 0.906, 0.6872], ["O", 0.4635, 0.6347, 0.6916], ["Ti", 0.6238, 0.0163, 0.758], ["O", 0.451, 0.7522, 0.7792], ["O", 0.0793, 0.6504, 0.8439], ["O", 0.2743, 0.4807, 0.9578]]}, "structure_after_r2scan": {"lattice_angstrom": [[11.771, 0.0, 0.0], [0.0, 11.771, 0.0], [0.0, 0.0, 33.171]], "sites_fractional": [["Al", 0.992, 0.9789, 0.4443], ["In", 0.2904, 0.2724, 0.4412], ["Al", 0.0388, 0.5472, 0.4495], ["In", 0.2553, 0.7462, 0.4406], ["Al", 0.4568, 0.9541, 0.4539], ["In", 0.7562, 0.2741, 0.4312], ["Al", 0.4719, 0.5272, 0.4442], ["In", 0.7181, 0.7036, 0.439], ["As", 0.1158, 0.379, 0.4078], ["As", 0.4078, 0.1266, 0.3999], ["As", 0.1151, 0.8732, 0.3973], ["As", 0.3786, 0.6296, 0.3904], ["As", 0.6001, 0.3902, 0.3985], ["As", 0.8867, 0.1215, 0.4009], ["As", 0.6086, 0.8735, 0.4041], ["As", 0.8934, 0.6229, 0.3994], ["Al", 0.0038, 0.2524, 0.3567], ["In", 0.2562, 0.0079, 0.357], ["Al", 0.0001, 0.751, 0.354], ["In", 0.2412, 0.492, 0.3541], ["Al", 0.5035, 0.2535, 0.3534], ["In", 0.7454, 0.996, 0.3565], ["Al", 0.5039, 0.7552, 0.3536], ["In", 0.7528, 0.5003, 0.3543], ["As", 0.1142, 0.125, 0.3105], ["As", 0.3858, 0.375, 0.3105], ["As", 0.1142, 0.625, 0.3105], ["As", 0.3858, 0.875, 0.3105], ["As", 0.6142, 0.125, 0.3105], ["As", 0.8858, 0.375, 0.3105], ["As", 0.6142, 0.625, 0.3105], ["As", 0.8858, 0.875, 0.3105], ["Al", 0.0, 0.0, 0.2661], ["In", 0.25, 0.25, 0.2661], ["Al", 0.0, 0.5, 0.2661], ["In", 0.25, 0.75, 0.2661], ["Al", 0.5, 0.0, 0.2661], ["In", 0.75, 0.25, 0.2661], ["Al", 0.5, 0.5, 0.2661], ["In", 0.75, 0.75, 0.2661], ["As", 0.1142, 0.375, 0.2218], ["As", 0.3858, 0.125, 0.2218], ["As", 0.1142, 0.875, 0.2218], ["As", 0.3858, 0.625, 0.2218], ["As", 0.6142, 0.375, 0.2218], ["As", 0.8858, 0.125, 0.2218], ["As", 0.6142, 0.875, 0.2218], ["As", 0.8858, 0.625, 0.2218], ["Al", 0.0, 0.25, 0.1774], ["In", 0.25, 0.0, 0.1774], ["Al", 0.0, 0.75, 0.1774], ["In", 0.25, 0.5, 0.1774], ["Al", 0.5, 0.25, 0.1774], ["In", 0.75, 0.0, 0.1774], ["Al", 0.5, 0.75, 0.1774], ["In", 0.75, 0.5, 0.1774], ["As", 0.1142, 0.125, 0.1331], ["As", 0.3858, 0.375, 0.1331], ["As", 0.1142, 0.625, 0.1331], ["As", 0.3858, 0.875, 0.1331], ["As", 0.6142, 0.125, 0.1331], ["As", 0.8858, 0.375, 0.1331], ["As", 0.6142, 0.625, 0.1331], ["As", 0.8858, 0.875, 0.1331], ["Al", 0.9984, 0.9977, 0.0871], ["In", 0.2489, 0.2526, 0.0896], ["Al", 0.9929, 0.5016, 0.0896], ["In", 0.2507, 0.7529, 0.0883], ["Al", 0.4999, 0.9982, 0.0878], ["In", 0.7538, 0.2494, 0.0873], ["Al", 0.504, 0.494, 0.0887], ["In", 0.7452, 0.755, 0.0872], ["As", 0.0977, 0.3658, 0.0479], ["As", 0.3864, 0.1287, 0.0466], ["As", 0.1133, 0.8736, 0.0422], ["As", 0.3963, 0.6273, 0.0474], ["As", 0.6152, 0.3675, 0.0411], ["As", 0.8834, 0.1195, 0.0413], ["As", 0.5999, 0.8678, 0.0399], ["As", 0.8808, 0.6245, 0.044], ["Al", 0.021, 0.2253, 0.9969], ["In", 0.2341, 0.0246, 0.0025], ["Al", 0.0135, 0.7292, 0.9993], ["In", 0.2308, 0.5114, 0.0177], ["Al", 0.513, 0.22, 0.9968], ["In", 0.7317, 0.0064, 0.9983], ["Al", 0.485, 0.7368, 0.9879], ["In", 0.7247, 0.5234, 0.9991], ["O", 0.4571, 0.5652, 0.5481], ["O", 0.9761, 0.1614, 0.6647], ["Ti", 0.4766, 0.9962, 0.5492], ["O", 0.349, 0.3359, 0.7873], ["O", 0.3594, 0.9865, 0.9585], ["Ti", 0.8699, 0.8567, 0.9196], ["Ti", 0.5293, 0.4931, 0.7311], ["Ti", 0.854, 0.4033, 0.8296], ["O", 0.4644, 0.3231, 0.964], ["O", 0.5332, 0.8265, 0.9439], ["O", 0.2874, 0.1281, 0.842], ["Ti", 0.1324, 0.8592, 0.6686], ["Ti", 0.4684, 0.3175, 0.6029], ["Ti", 0.9174, 0.753, 0.6003], ["Ti", 0.2138, 0.027, 0.4948], ["O", 0.991, 0.5181, 0.4988], ["O", 0.8611, 0.3443, 0.8786], ["Ti", 0.4187, 0.0454, 0.8401], ["O", 0.4066, 0.043, 0.6414], ["O", 0.5951, 0.9376, 0.5801], ["Ti", 0.6707, 0.8081, 0.5821], ["O", 0.434, 0.8071, 0.4677], ["Ti", 0.5194, 0.8215, 0.8201], ["O", 0.7851, 0.9656, 0.9411], ["O", 0.2976, 0.6194, 0.8165], ["O", 0.682, 0.1557, 0.7768], ["Ti", 0.7932, 0.6159, 0.7528], ["Ti", 0.6074, 0.686, 0.6726], ["O", 0.8065, 0.3826, 0.4761], ["O", 0.6746, 0.7771, 0.8206], ["Ti", 0.3578, 0.4685, 0.5163], ["O", 0.476, 0.5463, 0.9111], ["O", 0.2696, 0.907, 0.7563], ["O", 0.6005, 0.8359, 0.6753], ["O", 0.4762, 0.4985, 0.8288], ["O", 0.8128, 0.8244, 0.555], ["Ti", 0.742, 0.9156, 0.6717], ["Ti", 0.6813, 0.3581, 0.6577], ["Ti", 0.4947, 0.9832, 0.9409], ["O", 0.001, 0.725, 0.5487], ["O", 0.9973, 0.9203, 0.8949], ["Ti", 0.3187, 0.1933, 0.5519], ["O", 0.3892, 0.3415, 0.5522], ["Ti", 0.3912, 0.5991, 0.8614], ["O", 0.2177, 0.904, 0.6089], ["O", 0.3725, 0.3341, 0.8861], ["Ti", 0.2588, 0.0465, 0.6252], ["O", 0.2586, 0.5711, 0.8905], ["Ti", 0.9493, 0.466, 0.6025], ["O", 0.9595, 0.9639, 0.7791], ["O", 0.1676, 0.0286, 0.6697], ["O", 0.1307, 0.6496, 0.4706], ["Ti", 0.2588, 0.836, 0.558], ["O", 0.7324, 0.9309, 0.736], ["Ti", 0.4782, 0.7039, 0.5051], ["O", 0.9986, 0.463, 0.8198], ["O", 0.0791, 0.5269, 0.5803], ["O", 0.1471, 0.8573, 0.8156], ["O", 0.3713, 0.893, 0.8319], ["O", 0.263, 0.1915, 0.5002], ["O", 0.6771, 0.3709, 0.8235], ["O", 0.5745, 0.0966, 0.9734], ["Ti", 0.5391, 0.0944, 0.6644], ["O", 0.6801, 0.0453, 0.6521], ["O", 0.2316, 0.6874, 0.5525], ["O", 0.817, 0.6579, 0.4928], ["O", 0.5506, 0.3494, 0.7491], ["O", 0.2132, 0.4067, 0.836], ["O", 0.6162, 0.4765, 0.6834], ["O", 0.3513, 0.7156, 0.9624], ["Ti", 0.3959, 0.4205, 0.9311], ["Ti", 0.8976, 0.8818, 0.741], ["O", 0.4127, 0.8375, 0.5459], ["Ti", 0.5965, 0.5635, 0.572], ["O", 0.0418, 0.3818, 0.6415], ["O", 0.8951, 0.404, 0.558], ["O", 0.2131, 0.2649, 0.6858], ["Ti", 0.5893, 0.6815, 0.9162], ["O", 0.4865, 0.0274, 0.8875], ["Ti", 0.3227, 0.281, 0.8382], ["O", 0.9299, 0.7812, 0.9609], ["O", 0.7323, 0.6647, 0.7045], ["O", 0.406, 0.4016, 0.4675], ["O", 0.5798, 0.4227, 0.6033], ["O", 0.7836, 0.8239, 0.6265], ["O", 0.0375, 0.4909, 0.9072], ["Ti", 0.2764, 0.4729, 0.7854], ["O", 0.1459, 0.4521, 0.7586], ["O", 0.9063, 0.7621, 0.8645], ["O", 0.2434, 0.6869, 0.748], ["O", 0.0265, 0.7966, 0.6352], ["O", 0.5294, 0.0755, 0.718], ["O", 0.5771, 0.6176, 0.467], ["O", 0.9451, 0.3064, 0.9632], ["Ti", 0.3062, 0.6363, 0.7039], ["O", 0.7947, 0.5654, 0.8149], ["O", 0.127, 0.6412, 0.9844], ["O", 0.2275, 0.1794, 0.5968], ["O", 0.8222, 0.3912, 0.6355], ["Ti", 0.1138, 0.5197, 0.8614], ["O", 0.3703, 0.6048, 0.4825], ["O", 0.8728, 0.7413, 0.7633], ["O", 0.3073, 0.9791, 0.4571], ["O", 0.0805, 0.0629, 0.4733], ["Ti", 0.2033, 0.3886, 0.6534], ["O", 0.2438, 0.7621, 0.6737], ["O", 0.4836, 0.1965, 0.8239], ["O", 0.5971, 0.6389, 0.9705], ["O", 0.1302, 0.1445, 0.9812], ["O", 0.1646, 0.7693, 0.9091], ["Ti", 0.5899, 0.2675, 0.7935], ["O", 0.3774, 0.5102, 0.7401], ["O", 0.4677, 0.157, 0.5717], ["Ti", 0.1169, 0.5929, 0.533], ["Ti", 0.2292, 0.657, 0.9403], ["Ti", 0.9145, 0.2948, 0.6743], ["Ti", 0.2893, 0.7914, 0.7901], ["O", 0.7255, 0.7571, 0.9049], ["Ti", 0.1189, 0.9513, 0.7674], ["Ti", 0.8967, 0.7765, 0.5111], ["O", 0.6214, 0.6707, 0.6151], ["O", 0.6088, 0.7207, 0.5413], ["Ti", 0.8389, 0.4805, 0.5131], ["O", 0.7017, 0.5113, 0.5409], ["O", 0.9107, 0.8824, 0.4722], ["Ti", 0.0719, 0.8087, 0.8667], ["O", 0.7628, 0.2741, 0.6923], ["O", 0.6281, 0.5652, 0.7668], ["O", 0.0071, 0.2984, 0.7198], ["O", 0.3123, 0.0276, 0.5488], ["O", 0.4832, 0.7266, 0.868], ["O", 0.5461, 0.977, 0.8017], ["O", 0.2106, 0.4679, 0.5189], ["Ti", 0.9122, 0.4096, 0.9263], ["O", 0.5179, 0.0119, 0.4989], ["O", 0.1285, 0.1, 0.749], ["O", 0.2249, 0.5202, 0.6776], ["O", 0.6626, 0.5849, 0.8723], ["O", 0.8849, 0.3152, 0.7875], ["O", 0.5556, 0.2454, 0.6472], ["O", 0.1732, 0.8856, 0.517], ["O", 0.8039, 0.4989, 0.9448], ["O", 0.8812, 0.6103, 0.6093], ["O", 0.3475, 0.37, 0.6292], ["Ti", 0.9953, 0.4111, 0.7637], ["Ti", 0.1023, 0.1672, 0.7017], ["Ti", 0.7721, 0.701, 0.8527], ["O", 0.0667, 0.8659, 0.7226], ["Ti", 0.6257, 0.5184, 0.8234], ["O", 0.8985, 0.511, 0.7387], ["O", 0.8876, 0.9264, 0.6867], ["O", 0.4701, 0.6425, 0.6934], ["Ti", 0.6257, 0.0251, 0.7575], ["O", 0.4531, 0.7548, 0.7805], ["O", 0.0826, 0.6575, 0.8465], ["O", 0.2782, 0.4849, 0.9582]]}, "definitions": "The barrier for holes is the channel's valence edge less the insulator's, and that for electrons is the insulator's conduction edge less the channel's. By our own rule, the glass's valence edge passes over one filled level for every 20 anions, which in oxides usually puts it 0.2 to 0.7 eV under the highest, and with nitrogen can put it further. Its conduction edge passes over up to as many empty levels that are spread over fewer than ten atoms.", "run_times": ["r²SCAN and HSE06 on the channel's crystal in our DFT code (8 atoms): 322 s on 16 vCPUs (Intel Xeon).", "melt, quench and vibrations of the glass with PET-MAD, 6 runs (105 atoms): 1,273 to 3,228 s each on 4 vCPUs (AMD EPYC, Intel Xeon).", "r²SCAN relaxation of the glass in our DFT code, 6 runs (105 atoms): 143 to 1,404 s each on 16 vCPUs (AMD EPYC, Intel Xeon).", "levels of the glass in our DFT code, once with HSE06 and twice with dielectric-dependent PBE0, 6 runs (105 atoms): 282 to 732 s each on 16 vCPUs (AMD EPYC).", "melt and quench of the insulator on the channel with PET-MAD, 10 runs (244 atoms): 1,185 to 1,393 s each on 16 vCPUs (AMD EPYC).", "r²SCAN relaxation of the stack in our DFT code, 10 runs (244 atoms): 188 to 841 s each on 16 vCPUs (AMD EPYC, Intel Xeon)."]}